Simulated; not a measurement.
{"material": "Mo(110) on LiGaO₂(010) (β-NaFeO₂ structure)", "family": "metal films on oxides and halides", "design": {"metal": "Mo(110)", "substrate": "LiGaO2(010)"}, "interface": "Mo(110) on LiGaO₂(010) (β-NaFeO₂ structure)", "metal_structure": "bcc", "model": "A clean film on a clean face, at 0 K. It is strained to a common cell with at least six of its atoms to a layer, and never to a smaller one or a multiple of that, even where the two lattices match, so it usually meets the face at many different sites. The work of adhesion is the work to part them, or twice the metal's surface energy if that is less. The contact angle follows from it by the Young–Dupré equation.", "method": "r²SCAN+rVV10 with PAW at 450 eV, in the DFT code. The learned potential PET-MAD searched for the face's reconstruction and the film's placing, and DFT relaxed the lowest that it found, with the ceramic's lower half held and the film's outer layers rigid. There is no dipole correction. Each material's crystal and surface energy, and an insulator's band edges, were calculated once beforehand, and aren't among this design's timed runs.", "check_against_measurements": {"summary": "The work of adhesion was compared with published wetting, mostly read at second hand (Harding 1970, Ogino 1973, Li 1992, Gladkikh 2015, and others). Nearly all is of liquid drops, whose works were divided by 0.78, the median ratio of the liquids' measured tensions to the calculated surface energies. On 46 pairs, changes were 0.73 J/m² off, against 0.84 for predicting none, but changes of substrate alone were no better than predicting none, and Fe, Co and Ni on silica came out about 1 J/m² too low. So the least change is supported only for a change of metal. A single contact angle, fitted to all pairs, does better, at 0.60. Pairs that reacted in the laboratory were left out, though some are allowed here, such as Ti on MgO. The angle was not scored, and the height and the barrier are unchecked. Three pairs that were found later, on Y₂O₃ and BaTiO₃, were missed by 0.4 to 0.6 J/m², and leave those figures nearly as they are. Only 16 of the listed crystals were compared, so the rest are unchecked, as are films of Sb, Bi and compounds.", "properties": {"work of adhesion": {"bar": "missed, with an error in a change of 0.73 J/m² where at most 0.45 was allowed, and 73% of signs right where 80% were needed", "least_change_taken_as_resolved": "0.8 J/m²"}}, "failed": {"a work of adhesion's change between two substrates": "an error in a change of 0.68 J/m², against a bar of 0.45 and 0.60 for predicting no change"}}, "caution": "Some of these results are doubtful; see the notes after them.", "work_of_adhesion_J_per_m2": 2.17, "work_to_part_J_per_m2": 2.17, "work_to_part_before_sides_relax_J_per_m2": 4.15, "work_to_part_by_PET_MAD_J_per_m2": 1.78, "given_back_as_sides_relax_J_per_m2": {"film": 0.26, "ceramic": 1.73}, "contact_angle_degrees": 111, "metal_surface_energy_J_per_m2": 3.37, "ceramic_surface_energy_mean_of_both_faces_J_per_m2": 1.57, "first_layer_above_highest_ceramic_atom_angstrom": 1.23, "first_layer_to_nearest_ceramic_atom": {"Mo–O": {"least_angstrom": 1.99, "mean_angstrom": 2.52, "film_atoms": 11, "film_atoms_near_the_least": 5, "near_means_within_angstrom": 0.35}, "Mo–Ga": {"least_angstrom": 2.55, "mean_angstrom": 2.91, "film_atoms": 11, "film_atoms_near_the_least": 7, "near_means_within_angstrom": 0.35}, "Mo–Li": {"least_angstrom": 2.63, "mean_angstrom": 3.23, "film_atoms": 11, "film_atoms_near_the_least": 4, "near_means_within_angstrom": 0.35}}, "in_the_top_angstrom_of_a_cell_of_the_bare_face": "2 O, 1 Li and 1 Ga", "area_angstrom2": 80.4, "film_principal_strains": [0.0307, 0.0146], "angle_as_laid_between_film_shortest_in_plane_bond_and_face_shortest_repeat_degrees": 10.2, "k_mesh": [5, 2, 1], "electron_barrier_with_HSE06_edges_eV": 1.03, "ceramic_HSE06_gap_on_its_mesh_eV": 5.12, "barrier_range_over_the_middle_atoms_eV": 0.45, "barrier_definition": "The bulk's HSE06 conduction edge, lined up on the electrostatic potential at the slab's middle atoms, less the slab's r²SCAN+rVV10 Fermi level. The range is the span of those atoms' line-ups. That span is between single sites of a thin, relaxed slab, and isn't the mean's error. In 173 test designs the innermost atoms alone moved the mean by at most about 0.25 eV.", "bulk_HSE06_and_r2SCAN_edges_seconds_on_16_CPUs": 58, "crystals": ["LiGaO₂ is indexed in Pna21, with a = 5.373 Å, b = 6.331 Å, c = 4.986 Å, as DFT relaxed it. It started from the Crystallography Open Database's entry 1526802, which PET-MAD relaxed first."], "structure_relaxed_by_PET_MAD": {"cell_angstrom": [[0.0, 5.373, 0.0], [-14.959, 0.0, 0.0], [0.0, 0.0, 30.995]], "elements": ["O", "O", "O", "Ga", "Ga", "Ga", "Li", "Li", "Li", "O", "O", "O", "O", "O", "O", "Li", "Li", "Li", "Ga", "Ga", "Ga", "O", "O", "O", "O", "O", "O", "Ga", "Ga", "Ga", "Li", "Li", "Li", "O", "O", "O", "O", "O", "O", "Li", "Li", "Li", "Ga", "Ga", "Ga", "O", "O", "O", "O", "O", "O", "Ga", "Ga", "Ga", "Li", "Li", "Li", "O", "O", "O", "O", "O", "O", "Li", "Li", "Li", "Ga", "Ga", "Ga", "O", "O", "O", "O", "O", "O", "Ga", "Ga", "Ga", "Li", "Li", "Li", "O", "O", "O", "O", "O", "O", "Li", "Li", "Li", "Ga", "Ga", "Ga", "O", "O", "O", "Mo", "Mo", "Mo", "Mo", "Mo", "Mo", "Mo", "Mo", "Mo", "Mo", "Mo", "Mo", "Mo", "Mo", "Mo", "Mo", "Mo", "Mo", "Mo", "Mo", "Mo", "Mo", "Mo", "Mo", "Mo", "Mo", "Mo", "Mo", "Mo", "Mo", "Mo", "Mo", "Mo", "Mo", "Mo", "Mo", "Mo", "Mo", "Mo", "Mo", "Mo", "Mo", "Mo", "Mo"], "positions_angstrom": [[-9.324, 4.988, 5.5], [-4.338, 4.988, 5.5], [-14.31, 4.988, 5.5], [-10.028, 3.453, 5.855], [-5.042, 3.453, 5.855], [-0.056, 3.453, 5.855], [-7.501, 4.929, 5.558], [-2.515, 4.929, 5.558], [-12.487, 4.929, 5.558], [-6.789, 3.11, 5.654], [-1.803, 3.11, 5.654], [-11.775, 3.11, 5.654], [-9.296, 2.325, 7.083], [-4.309, 2.325, 7.083], [-14.282, 2.325, 7.083], [-9.912, 0.525, 7.061], [-4.926, 0.525, 7.061], [-14.899, 0.525, 7.061], [-7.447, 2.236, 7.132], [-2.461, 2.236, 7.132], [-12.434, 2.236, 7.132], [-6.891, 0.49, 7.204], [-1.905, 0.49, 7.204], [-11.877, 0.49, 7.204], [-6.894, 3.174, 8.642], [-1.908, 3.174, 8.642], [-11.88, 3.174, 8.642], [-7.452, 4.931, 8.702], [-2.466, 4.931, 8.702], [-12.438, 4.931, 8.702], [-9.921, 3.132, 8.771], [-4.935, 3.132, 8.771], [-14.908, 3.132, 8.771], [-9.304, 5.002, 8.779], [-4.318, 5.002, 8.779], [-14.29, 5.002, 8.779], [-6.808, 0.38, 10.229], [-1.822, 0.38, 10.229], [-11.794, 0.38, 10.229], [-7.429, 2.248, 10.294], [-2.443, 2.248, 10.294], [-12.416, 2.248, 10.294], [-9.943, 0.447, 10.305], [-4.957, 0.447, 10.305], [-14.93, 0.447, 10.305], [-9.393, 2.203, 10.372], [-4.407, 2.203, 10.372], [-14.379, 2.203, 10.372], [-9.391, 4.899, 11.836], [-4.45, 4.898, 11.845], [-14.384, 4.909, 11.828], [-9.927, 3.137, 11.859], [-4.956, 3.125, 11.877], [-14.937, 3.153, 11.859], [-7.419, 4.936, 11.928], [-2.468, 4.944, 11.889], [-12.416, 4.941, 11.852], [-6.809, 3.04, 12.0], [-1.828, 3.079, 11.968], [-11.782, 3.088, 11.944], [-9.295, 2.279, 13.386], [-4.323, 2.289, 13.409], [-14.298, 2.36, 13.412], [-9.92, 0.42, 13.506], [-4.954, 0.418, 13.538], [-14.948, 0.501, 13.431], [-7.445, 2.24, 13.524], [-2.473, 2.246, 13.472], [-12.458, 2.255, 13.426], [-6.961, 0.475, 13.773], [-1.924, 0.488, 13.583], [-11.888, 0.508, 13.53], [-6.91, 3.188, 15.031], [-1.932, 3.15, 15.015], [-11.871, 3.214, 14.929], [-7.535, 4.91, 15.269], [-2.377, 4.934, 15.117], [-12.52, 4.946, 14.978], [-9.968, 3.101, 14.879], [-4.919, 3.122, 15.032], [-14.943, 3.224, 15.076], [-9.391, 4.877, 15.28], [-4.247, 4.935, 15.167], [-14.346, 5.115, 15.094], [-6.757, 0.181, 16.868], [-1.733, 0.446, 16.643], [-11.926, 0.385, 16.558], [-6.657, 2.216, 16.578], [-2.714, 2.17, 16.447], [-12.337, 2.252, 16.488], [-10.284, -0.501, 16.935], [-4.791, 0.133, 16.826], [0.195, 0.583, 16.697], [-8.732, 2.137, 17.706], [-4.65, 2.063, 16.728], [-14.267, 2.45, 16.695], [-16.931, 7.832, 19.107], [-15.597, 5.248, 18.984], [-14.23, 8.236, 18.628], [-19.548, 7.397, 18.782], [-18.249, 4.9, 18.972], [-22.318, 6.68, 18.952], [-20.995, 4.424, 18.926], [-25.06, 6.539, 18.96], [-23.78, 9.211, 18.875], [-27.807, 5.799, 18.829], [-26.552, 8.884, 19.033], [-16.192, 9.225, 21.087], [-14.842, 6.8, 21.029], [-13.521, 4.406, 21.072], [-18.959, 8.794, 21.074], [-17.605, 6.338, 21.087], [-21.64, 8.267, 21.013], [-20.296, 5.829, 21.051], [-24.364, 7.824, 21.054], [-23.03, 5.37, 21.061], [-27.165, 7.33, 21.01], [-25.741, 4.907, 21.062], [-16.906, 7.8, 23.273], [-15.546, 5.358, 23.273], [-14.186, 8.289, 23.273], [-19.626, 7.312, 23.273], [-18.266, 4.87, 23.273], [-22.345, 6.823, 23.273], [-20.986, 4.381, 23.273], [-25.065, 6.335, 23.273], [-23.705, 9.266, 23.273], [-27.785, 5.846, 23.273], [-26.425, 8.777, 23.273], [-16.226, 9.266, 25.496], [-14.866, 6.823, 25.496], [-13.506, 4.381, 25.496], [-18.946, 8.777, 25.496], [-17.586, 6.335, 25.496], [-21.665, 8.289, 25.496], [-20.306, 5.846, 25.496], [-24.385, 7.8, 25.496], [-23.025, 5.358, 25.496], [-27.105, 7.312, 25.496], [-25.745, 4.87, 25.496]]}, "structure_relaxed_by_DFT": {"cell_angstrom": [[0.0, 5.373, 0.0], [-14.959, 0.0, 0.0], [0.0, 0.0, 30.995]], "elements": ["O", "O", "O", "Ga", "Ga", "Ga", "Li", "Li", "Li", "O", "O", "O", "O", "O", "O", "Li", "Li", "Li", "Ga", "Ga", "Ga", "O", "O", "O", "O", "O", "O", "Ga", "Ga", "Ga", "Li", "Li", "Li", "O", "O", "O", "O", "O", "O", "Li", "Li", "Li", "Ga", "Ga", "Ga", "O", "O", "O", "O", "O", "O", "Ga", "Ga", "Ga", "Li", "Li", "Li", "O", "O", "O", "O", "O", "O", "Li", "Li", "Li", "Ga", "Ga", "Ga", "O", "O", "O", "O", "O", "O", "Ga", "Ga", "Ga", "Li", "Li", "Li", "O", "O", "O", "O", "O", "O", "Li", "Li", "Li", "Ga", "Ga", "Ga", "O", "O", "O", "Mo", "Mo", "Mo", "Mo", "Mo", "Mo", "Mo", "Mo", "Mo", "Mo", "Mo", "Mo", "Mo", "Mo", "Mo", "Mo", "Mo", "Mo", "Mo", "Mo", "Mo", "Mo", "Mo", "Mo", "Mo", "Mo", "Mo", "Mo", "Mo", "Mo", "Mo", "Mo", "Mo", "Mo", "Mo", "Mo", "Mo", "Mo", "Mo", "Mo", "Mo", "Mo", "Mo", "Mo"], "positions_angstrom": [[-9.324, 4.988, 5.5], [-4.338, 4.988, 5.5], [-14.31, 4.988, 5.5], [-10.028, 3.453, 5.855], [-5.042, 3.453, 5.855], [-0.056, 3.453, 5.855], [-7.501, 4.929, 5.558], [-2.515, 4.929, 5.558], [-12.487, 4.929, 5.558], [-6.789, 3.11, 5.654], [-1.803, 3.11, 5.654], [-11.775, 3.11, 5.654], [-9.296, 2.325, 7.083], [-4.309, 2.325, 7.083], [-14.282, 2.325, 7.083], [-9.912, 0.525, 7.061], [-4.926, 0.525, 7.061], [-14.899, 0.525, 7.061], [-7.447, 2.236, 7.132], [-2.461, 2.236, 7.132], [-12.434, 2.236, 7.132], [-6.891, 0.49, 7.204], [-1.905, 0.49, 7.204], [-11.877, 0.49, 7.204], [-6.894, 3.174, 8.642], [-1.908, 3.174, 8.642], [-11.88, 3.174, 8.642], [-7.452, 4.931, 8.702], [-2.466, 4.931, 8.702], [-12.438, 4.931, 8.702], [-9.921, 3.132, 8.771], [-4.935, 3.132, 8.771], [-14.908, 3.132, 8.771], [-9.304, 5.002, 8.779], [-4.318, 5.002, 8.779], [-14.29, 5.002, 8.779], [-6.808, 0.38, 10.229], [-1.822, 0.38, 10.229], [-11.794, 0.38, 10.229], [-7.429, 2.248, 10.294], [-2.443, 2.248, 10.294], [-12.416, 2.248, 10.294], [-9.943, 0.447, 10.305], [-4.957, 0.447, 10.305], [-14.93, 0.447, 10.305], [-9.393, 2.203, 10.372], [-4.407, 2.203, 10.372], [-14.379, 2.203, 10.372], [-9.385, 4.891, 11.82], [-4.449, 4.891, 11.827], [-14.373, 4.904, 11.808], [-9.936, 3.135, 11.868], [-4.965, 3.124, 11.881], [-14.943, 3.156, 11.861], [-7.42, 4.931, 11.945], [-2.472, 4.943, 11.88], [-12.413, 4.941, 11.86], [-6.816, 3.029, 11.984], [-1.834, 3.085, 11.931], [-11.787, 3.084, 11.916], [-9.302, 2.276, 13.383], [-4.321, 2.285, 13.392], [-14.3, 2.356, 13.394], [-9.923, 0.407, 13.524], [-4.96, 0.418, 13.534], [-14.938, 0.498, 13.428], [-7.453, 2.225, 13.516], [-2.467, 2.245, 13.444], [-12.458, 2.255, 13.414], [-6.957, 0.465, 13.744], [-1.916, 0.493, 13.503], [-11.884, 0.512, 13.494], [-6.904, 3.175, 15.004], [-1.917, 3.169, 14.953], [-11.864, 3.229, 14.882], [-7.53, 4.898, 15.257], [-2.38, 4.95, 15.05], [-12.508, 4.962, 14.966], [-9.967, 3.078, 14.914], [-4.918, 3.118, 15.031], [-14.929, 3.226, 15.088], [-9.379, 4.882, 15.252], [-4.246, 4.937, 15.108], [-14.331, 5.11, 15.066], [-6.72, 0.159, 16.834], [-1.739, 0.509, 16.516], [-11.883, 0.434, 16.499], [-6.703, 2.182, 16.545], [-2.691, 2.216, 16.404], [-12.309, 2.292, 16.466], [-10.296, -0.535, 16.922], [-4.75, 0.126, 16.794], [0.182, 0.587, 16.678], [-8.664, 2.113, 17.675], [-4.647, 2.057, 16.697], [-14.234, 2.44, 16.684], [-16.904, 7.799, 19.091], [-15.568, 5.243, 18.995], [-14.201, 8.258, 18.628], [-19.51, 7.417, 18.752], [-18.245, 4.924, 18.954], [-22.297, 6.656, 18.932], [-20.974, 4.411, 18.936], [-25.028, 6.488, 18.943], [-23.809, 9.171, 18.867], [-27.754, 5.802, 18.819], [-26.522, 8.889, 19.012], [-16.201, 9.224, 21.073], [-14.822, 6.798, 21.028], [-13.514, 4.395, 21.075], [-18.948, 8.785, 21.062], [-17.589, 6.335, 21.07], [-21.64, 8.261, 21.0], [-20.278, 5.834, 21.048], [-24.356, 7.809, 21.048], [-23.028, 5.342, 21.033], [-27.145, 7.322, 21.01], [-25.752, 4.902, 21.056], [-16.896, 7.793, 23.231], [-15.536, 5.35, 23.231], [-14.176, 8.281, 23.231], [-19.615, 7.304, 23.231], [-18.256, 4.862, 23.231], [-22.335, 6.816, 23.231], [-20.975, 4.374, 23.231], [-25.055, 6.327, 23.231], [-23.695, 9.258, 23.231], [-27.775, 5.839, 23.231], [-26.415, 8.77, 23.231], [-16.216, 9.258, 25.454], [-14.856, 6.816, 25.454], [-13.496, 4.374, 25.454], [-18.935, 8.77, 25.454], [-17.576, 6.327, 25.454], [-21.655, 8.281, 25.454], [-20.295, 5.839, 25.454], [-24.375, 7.793, 25.454], [-23.015, 5.35, 25.454], [-27.095, 7.304, 25.454], [-25.735, 4.862, 25.454]]}, "notes_on_the_results": {"warnings": ["This interface has reacted: the film has pulled 1 O out of place, breaking each one's shortest bond to the ceramic. So these works are not those of an intact interface.", "The ceramic's top, from which the height is taken, is at its highest O, and 0.99 Å above the bare face's. Of the atoms in its outer 1 Å, 2 of 6 O have risen by 0.31 to 0.99 Å, 3 of 3 Ga have risen by 0.35 to 0.60 Å and 2 of 3 Li have sunk by 0.16 to 0.22 Å. The rest have kept their heights within 0.1 Å."]}, "run_times": ["search of a film's placings with PET-MAD (140 atoms): 145 s on 16 vCPUs (AMD EPYC).", "r²SCAN+rVV10 relaxation of a slab, 6 runs (44 to 140 atoms): 50 to 920 s each on 16 vCPUs (AMD EPYC, Intel Xeon).", "r²SCAN+rVV10 levels of a slab (140 atoms): 98 s on 16 vCPUs (AMD EPYC)."]}